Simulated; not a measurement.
{"formula": "TiNi3", "space_group": "P6_3/mmc", "property": "the elastic constants, and the bulk, shear and Young's moduli", "method": {"name": "small strains, starting from the crystal as relaxed in r²SCAN", "program": "VASP 6.6.1", "run_in": "r²SCAN", "as_run": ["VASP strained the relaxed crystal, in r²SCAN."], "in_general": "The cell is strained slightly along each independent direction, its atoms are relaxed, and the elastic constants are read from the stresses, in the ground state's own method and magnetic order. The moduli are Hill's means for a dense polycrystal at 0 K. They say how a perfect crystal gives at first, and nothing of when it yields or breaks. Our DFT code, VASP or ABINIT gives the forces and stresses, and our own scripts fit the constants to them. Outside our DFT code they also relax the atoms, and they correct VASP's stress for its cutoff."}, "notes": ["VASP strained the relaxed crystal, in r²SCAN."], "structure": {"cell": {"a": 5.051, "c": 8.231}, "sites": [["Ti", "2a", 0, 0, 0], ["Ti", "2c", "1/3", "2/3", 0.25], ["Ni", "6g", 0.5, 0, 0], ["Ni", "6h", 0.8277, 0.6554, 0.25]], "relaxed_in": "r²SCAN", "starting_structure": "a measured one from the Crystallography Open Database"}, "values": {"bulk_modulus_in_GPa": 214, "shear_modulus_in_GPa": 109, "Young's_modulus_in_GPa": 279}, "notes_on_the_results": {"notes": ["Elastic constants in GPa (atoms relaxed under strains of about 2%, x along a and y in the plane of a and b): C₁₁ = 372, C₁₂ = 147, C₁₃ = 121, C₃₃ = 397, C₄₄ = 92.9.", "A polycrystal, by Hill's mean: bulk modulus 214 GPa, shear modulus 109 GPa, Young's modulus 279 GPa, Poisson's ratio 0.28."]}, "run_times": {"this_calculation": ["The learned potential PET-OMat, finite-difference Hessian to precondition DFT's relaxation, 4 runs (16 atoms): 9 to 11 s each on 4 vCPUs (Intel Xeon), summing to 41 s.", "VASP, r²SCAN relaxation in a fixed cell for the elastic constants, 2 runs (16 atoms, 1,008 k-points, 2 steps): 61 to 69 min each on 16 vCPUs (AMD EPYC).", "VASP, r²SCAN relaxation in a fixed cell for the elastic constants, 2 runs (16 atoms, 1,008 k-points, 3 steps): 1.9 to 2.6 h each on 32 vCPUs (AMD EPYC).", "Together these used 178 vCPU-hours."]}}